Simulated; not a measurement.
{"formula": "Li2Cu2F5", "space_group": "P-1", "property": "relaxed structure and formation energy", "method": {"name": "r²SCAN+U (U = 3 eV on Cu)", "program": "dft", "known_error": "On oxides, oxysalts and halides of mono- and divalent Cu in our tests, each left out of the fit of its elements' energies, it missed measured formation enthalpies by 0.02 eV per atom on average. Its competing phases and elements may have used any of our builds. Put on one zero, their energies agreed within 0.13 meV per atom in nine of ten, but about one magnetic run in fifty ended in another state."}, "notes": ["The hull is built from a list of measured and predicted phases of these elements, in the same method. Most of those were relaxed by a learned potential and then loosely by DFT, which in a few left the potential's cell as it was.", "The energies of the metals with a U, and of O₂, F₂ and Cl₂, each have a shift that is fitted to measured formation enthalpies.", "A label such as Li1 counts that element's sites, in the structure's order.", "The formation energy is relative to bcc Li, Cu's fitted energy and F₂'s fitted energy.", "Its gap is called direct or indirect in the zone of the magnetic cell, which is twice as large as the crystal's primitive cell and folds its bands.", "In our tests on five chlorides and bromides, the gap in r²SCAN with a U was up to 1.5 eV too narrow. We have tested no fluoride, whose gap may be several eV too narrow.", "r²SCAN+U can choose the wrong magnetic order, or give one to a crystal that really has none.", "With a U, an order of the d orbitals can distort a crystal far more than it really does."], "caution": "Some of these results are doubtful; see the notes after them.", "structure": {"cell": {"a": 2.933, "b": 6.81, "c": 9.377, "alpha": 93.74, "beta": 91.87, "gamma": 96.61}, "sites": [["Li", "2i", 0.1295, 0.1531, 0.1636], ["Li", "2i", 0.2563, 0.5948, 0.6235], ["Cu", "2i", 0.3284, 0.1021, 0.6038], ["Cu", "2i", 0.3383, 0.6192, 0.0969], ["F", "2i", 0.0138, 0.1973, 0.7786], ["F", "2i", 0.2483, 0.3321, 0.5165], ["F", "2i", 0.2564, 0.4397, 0.2364], ["F", "2i", 0.3655, 0.8733, 0.6919], ["F", "2i", 0.3761, 0.7981, 0.9607]], "relaxed_in": "r²SCAN+U (U = 3 eV on Cu)", "before_relaxation": {"source": "a calculated one from the Alexandria database", "space_group": "P2_1/m", "cell": {"a": 7.019, "b": 3.03, "c": 9.48, "beta": 90.73}, "sites": [["Li", "2e", 0.091, 0.25, 0.1193], ["Li", "2e", 0.6545, 0.25, 0.6739], ["Cu", "2e", 0.1232, 0.25, 0.5939], ["Cu", "2e", 0.5991, 0.25, 0.1012], ["F", "2e", 0.3013, 0.25, 0.4546], ["F", "2e", 0.3371, 0.25, 0.7456], ["F", "2e", 0.359, 0.25, 0.1798], ["F", "2e", 0.8398, 0.25, 0.02], ["F", "2e", 0.9422, 0.25, 0.7338]]}}, "values": {"formation_energy_eV_per_atom": -2.249, "energy_above_hull_meV_per_atom": 104, "band_gap_eV": 1.06, "gap_is_direct": true, "least_direct_gap_eV": 1.06, "density_g_per_cm3": 4.22, "volume_Å3_per_atom": 10.31, "magnetic_order": "antiferromagnetic", "kind_of_order_is_decided_in_this_method": true, "net_moment_μB_per_formula_unit": 0.0, "dimensions_of_bonding": 3, "is_polar": false, "nearest_neighbours_Å": {"Cu–F": 1.82, "Li–F": 1.9}, "neighbours": {"Li1": "6 F (5 at 1.90 to 2.02 and 1 at 2.47 Å)", "Li2": "6 F at 1.95 to 2.07 Å [LiF₆ octahedron, angles 81 to 106°]", "Cu1": "4 F (3 at 1.82 to 2.01 and 1 at 2.55 Å) and 4 Cu (1 at 2.61, 1 at 2.87 and 2 at 2.93 Å) [1 more F at 2.95 Å]", "Cu2": "4 F (3 at 1.82 to 2.04 and 1 at 2.38 Å) and 4 Cu (1 at 2.63, 1 at 2.92 and 2 at 2.93 Å)", "F1": "4 Cu (2 at 2.01 to 2.04 and 2 at 2.38 to 2.55 Å, the nearest two 157° apart) and 1 Li at 2.47 Å", "F2, F3 and F4": "1 Cu at 1.82 to 1.85 Å and 3 Li at 1.95 to 2.07 Å", "F5": "1 Cu at 1.82 Å and 2 Li at 1.90 and 1.93 Å"}, "shortest_distances_of_other_pairs_Å": {"Li–Li": 2.87, "Li–Cu": 3.12}, "lowest_mixture_of_other_formulas": [{"formula": "CuF2", "space_group": "P2_1/c", "share_of_atoms": 0.5, "formation_energy_eV_per_atom": -1.878, "structure_is_from": "the Materials Project"}, {"formula": "LiF", "space_group": "Fm-3m", "share_of_atoms": 0.444, "formation_energy_eV_per_atom": -3.182, "structure_is_from": "the Materials Project"}, {"formula": "Cu", "share_of_atoms": 0.056}], "energy_above_that_mixture_meV_per_atom": 104}, "notes_on_the_results": {"notes": ["DFT reaches this structure both by itself and after a learned potential has taken the relaxation's first steps. No distortion of lower symmetry was looked for, except any that an order of spins or orbitals brings, so the crystal may be unstable against one.", "The crystal's relaxation began in space group P2_1/m with 18 atoms in the primitive cell, and didn't keep that symmetry.", "Through its 6 F, Li1 shares edges with 4 Li and 2 Cu, and corners with 5 Cu. Through its 6 F, Li2 shares edges with 6 Li, and corners with 6 Cu. Through its 4 F, Cu1 shares edges with 2 Li and 1 Cu, and corners with 4 Li and 4 Cu (Cu–F–Cu 79 to 162°). Through its 4 F, Cu2 shares an edge with 1 Cu, and corners with 7 Li and 4 Cu (Cu–F–Cu 83 to 162°).", "Another structure of this formula, one from the Materials Project in space group Pna2_1, lies 28 meV per atom below the crystal. That structure has a formation energy of −2.277 eV per atom and 10.1 Å³ per atom, and is listed with 36 atoms in its primitive cell. On its own mesh of k-points, that structure's gap is 0.6 eV in r²SCAN+U (a full calculation may find another magnetic order, and a gap that differs by about 1 eV).", "The lowest calculated mixture of competing phases rests on the fitted energy of Cu, with which that metal's compounds are usually off by 0.1 eV for each of its atoms, and seldom by over 0.3. Alloys and other metal-rich compounds of Cu are left out in r²SCAN+U, and one of them might lower the mixture.", "Against the structure on which the magnetic orders were first compared, the lowest one's relaxation strains the crystal by up to 6.4% and shifts atoms by up to 0.70 Å.", "Occupations of the d shells' natural orbitals, out of 1 for each spin, with U = 3 eV on Cu: Cu2, majority 1.00 × 3, 0.99, 0.96 and minority 1.00 × 3, 0.99, 0.49; Cu1, majority 1.00 × 3, 0.99, 0.96 and minority 1.00 × 3, 0.98, 0.51.", "The electrons with a U may settle in several states, and this is the lowest that a search found in this cell. The orbitals with a U have less symmetry than the starting structure, and the atoms were free to follow."]}, "run_times": {"relaxation_and_ground_state": ["The learned potential PET-MAD, first guess at the structure, which DFT may not use (18 atoms): 11 s on 4 vCPUs (AMD EPYC).", "r²SCAN+U single point, 7 runs (18 atoms): from 12 s (144 k-points, light settings) to 33 s (48 k-points, spin-polarised) on 4 vCPUs (Intel Xeon), summing to 2.8 min.", "r²SCAN+U single point, 58 runs (spin-polarised): from 8 s (18 atoms, 56 k-points) to 5.2 min (72 atoms, 192 k-points) on 16 vCPUs, summing to 47 min.", "r²SCAN+U search for the lowest filling of the orbitals, 4 runs (18 atoms, spin-polarised, light settings): from 34 s (18 k-points) to 4.0 min (20 k-points) on 4 vCPUs (Intel Xeon), summing to 10 min.", "r²SCAN+U search for the lowest filling of the orbitals, 2 runs (36 atoms, 12 k-points, spin-polarised, light settings): 8 s to 2.5 min each on 16 vCPUs (Intel Xeon).", "r²SCAN+U relaxation, 16 runs (spin-polarised): from 23 s (18 atoms, 72 k-points, 5 steps) to 23 min (36 atoms, 384 k-points, 8 steps) on 16 vCPUs (Intel Xeon), summing to 59 min.", "r²SCAN+U single point with band energies, 3 runs (36 atoms, 120 k-points, spin-polarised): from 82 s (bands at 15 k-points) to 2.8 min (bands at 132 k-points) on 16 vCPUs (Intel Xeon), summing to 5.8 min.", "Together these used 31 vCPU-hours."]}}